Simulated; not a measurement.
{"formula": "CrNbVO6", "space_group": "P4_2nm", "property": "piezoelectric response", "method": {"name": "r²SCAN+U (U = 1 eV on Cr and 1 eV on V), from the Berry phases and stresses of strained cells, the Born charges and the vibrations at Γ, at 0 K", "program": "dft", "known_error": "In our tests of r²SCAN on three crystals like wurtzite, d₃₃ was 2 to 20% from the measured one, and a soft crystal's coefficients, or those whose electrons' and atoms' parts largely cancel, can be much further off; none of those tests was on a magnet."}, "notes": ["The remaining notes are on the crystal's structure and ground state.", "In our tests on oxides, the gap in r²SCAN with a U missed measured ones by 0.5 eV on average, and was about as often too wide as too narrow.", "r²SCAN+U can choose the wrong magnetic order, or give one to a crystal that really has none."], "structure": {"cell": {"a": 4.583, "c": 8.994}, "sites": [["Cr", "2a", 0, 0, 0], ["Nb", "2a", 0, 0, 0.3363], ["V", "2a", 0, 0, 0.6684], ["O", "4c", 0.1927, 0.1927, 0.8305], ["O", "4c", 0.1971, 0.1971, 0.4987], ["O", "4c", 0.2053, 0.2053, 0.1662]], "relaxed_in": "r²SCAN+U (U = 1 eV on Cr and 1 eV on V)", "starting_structure": "a calculated one from the Alexandria database"}, "values": {"largest_longitudinal_e_C_per_m2": null, "largest_longitudinal_d_pC_per_N": null, "largest_shear_d_pC_per_N": null, "size_of_hydrostatic_d_pC_per_N": null, "largest_longitudinal_g_mV_m_per_N": null, "largest_thickness_coupling_k2_percent": null, "largest_shear_thickness_coupling_k2_percent": null, "largest_clamped_film_e31f_C_per_m2": null, "largest_harvesting_figure_GPa": null, "e_C_per_m2": null, "d_pC_per_N": null}, "ground_state": {"method": "r²SCAN+U", "program": "dft", "energy_above_hull_meV_per_atom": 9, "magnetic_order": "ferromagnetic"}, "notes_on_the_results": {"notes": ["No reliable coefficients were found. A vibration at Γ is imaginary, at 87i cm⁻¹, so in r²SCAN+U the crystal would distort, unless zero-point motion or heat holds it. The response to a strain is given only at a minimum. That vibration's kinetic energy is 57% Nb and 32% V. Moving the atoms along the vibration at 87i cm⁻¹ would lower the space group to Cm or Pc, or further, depending on how its components are combined."]}, "run_times": {"this_property": ["r²SCAN+U finite-difference Γ-point phonons with their ground state (18 atoms, 128 k-points, spin-polarised): 6.8 min on 16 vCPUs (Intel Xeon).", "r²SCAN+U single point with Berry-phase polarisation, 22 runs (18 atoms, 320 k-points, spin-polarised): 27 s to 2.5 min each on 16 vCPUs (Intel Xeon), summing to 24 min.", "HSE06 single point (18 atoms, 75 k-points, spin-polarised): 3.0 min on 16 vCPUs (Intel Xeon).", "HSE06 DFPT permittivity and Born charges with their ground state (18 atoms, 75 k-points, further k-points of its own for the field's response, spin-polarised): 6.8 min on 32 vCPUs (Intel Xeon).", "Together these used 13 vCPU-hours."]}}